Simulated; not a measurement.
{"formula": "Ni2GeO4", "space_group": "Fd-3m", "property": "band gap and magnetic moments under pressure", "method": {"name": "r²SCAN+U (U = 2.4 eV on Ni), from cells of slightly less and more volume with the shape and atoms relaxed, at 0 K", "program": "dft", "known_error": "In our tests of r²SCAN on nine mostly stiff crystals without moments, the gap's dE/d ln V was on average 1.0 eV from the measured one and its dE/dP 7 meV per GPa, though a soft crystal's error per GPa can be many times that, and those tests say nothing of a magnet's slopes."}, "notes": ["The remaining notes are on the crystal's structure and ground state.", "In our tests on oxides of divalent Mn or Ni, the gap in r²SCAN with a U was mostly too narrow, by up to 1.8 eV.", "r²SCAN+U can choose the wrong magnetic order, or give one to a crystal that really has none."], "caution": "The crystal's structure or ground state is in some doubt; see the notes after the results.", "structure": {"origin_choice": 2, "cell": {"a": 8.239}, "sites": [["Ni", "16c", 0, 0, 0], ["Ge", "8b", 0.375, 0.375, 0.375], ["O", "32e", 0.2503, 0.2503, 0.2503]], "relaxed_in": "r²SCAN+U (U = 2.4 eV on Ni)", "starting_structure": "a calculated one from the Materials Project"}, "values": {"gap_slope_with_pressure_meV_per_GPa": 22.6, "gap_slope_with_log_volume_eV": -4.69, "least_direct_gap_slope_with_log_volume_eV": -4.69, "log_moment_slope_with_log_volume": 0.04, "hydrostatic_bulk_modulus_GPa": 208}, "measured": ["Measured: bulk modulus 203 GPa."], "ground_state": {"method": "r²SCAN+U", "program": "dft", "energy_above_hull_meV_per_atom": 0, "band_gap_eV": 2.82, "magnetic_order": "antiferromagnetic"}, "notes_on_the_results": {"notes": ["With 2% less and more volume (steps of 0.02 in ln V), and the shape and atoms relaxed, in the same magnetic order, the pressure changes by +4.35 and −3.97 GPa, which is a bulk modulus of 208 GPa.", "The r²SCAN+U gap changes by +94 meV when squeezed and by −94 meV when stretched, so dE/d ln V is −4.69 eV and dE/dP is 22.6 meV per GPa.", "The gap stays direct, so the least direct gap has nearly the same slope.", "The integral of the spin density's size, which is 0.56 μB per atom, changes by −0.10% when squeezed and by +0.07% when stretched, so d ln m/d ln V is 0.04.", "The remaining notes are on the crystal's structure and ground state.", "Learned potentials relaxed some other structures of this formula and put them higher, and DFT didn't calculate them, so one may still be lower."]}, "run_times": {"this_property": ["r²SCAN+U relaxation in a fixed cell, 5 runs (28 atoms, 150 k-points, spin-polarised): from 64 s (2 steps) to 6.8 min (4 steps) on 16 vCPUs, summing to 12 min.", "r²SCAN+U single point with band energies, 3 runs (28 atoms, 150 k-points, bands at 15 k-points, spin-polarised): 38 s to 2.2 min each on 16 vCPUs, summing to 3.5 min.", "Together these used 4.2 vCPU-hours."]}}